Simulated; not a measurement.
{"formula": "Nd4S3Br6", "space_group": "C2/c", "property": "lattice thermal conductivity", "of": {"temperature_K": 600}, "method": {"name": "the phonons' Boltzmann equation with three-phonon, four-phonon and isotope scattering, and wave-like tunnelling between branches, on forces from r²SCAN+rVV10", "program": "Our DFT code, phono3py 4.13 and FourPhonon 1.3, with our own scripts for the force constants", "known_error": "In our tests near 300 K, some in PBEsol, crystals that were too anharmonic for this method or had imaginary modes came out at 0.3 to 4 times the measured value."}, "notes": ["An element's sites are numbered in the order in which the structure lists them.", "Wavevectors q are in the reciprocal axes of the conventional cell.", "Our tests of these vibrations against measurement had no crystal with a partly filled 4f shell in the core.", "The remaining notes are on the crystal's structure and ground state.", "Nd is calculated as trivalent, with its 4f electrons held in the core, so their moment and levels are left out. Its PAW file is pslibrary's, regenerated with an added f projector that was set by agreement with VASP.", "The gap in r²SCAN+rVV10 is usually too narrow, but the 4f levels that are left out, above all Pr's and Tb's, can really lie inside a wide gap, and make the real one narrower still."], "caution": "Some of these results are doubtful; see the notes after them.", "values": {"conductivity_W_per_m_K": null}, "structure": {"cell": {"a": 29.376, "b": 6.849, "c": 7.172, "beta": 94.68}, "sites": [["Nd", "8f", 0.057, 0.1917, 0.4836], ["Nd", "8f", 0.1714, 0.1939, 0.0946], ["S", "4e", 0, 0.9452, 0.25], ["S", "8f", 0.1166, 0.0545, 0.7901], ["Br", "8f", 0.0517, 0.3908, 0.1081], ["Br", "8f", 0.156, 0.4045, 0.4469], ["Br", "8f", 0.2355, 0.0855, 0.8118]], "relaxed_in": "r²SCAN+rVV10", "starting_structure": "a measured one from the Crystallography Open Database"}, "ground_state": {"method": "r²SCAN+rVV10", "program": "our DFT code", "energy_above_hull_meV_per_atom": 1, "magnetic_order_without_4f_moments": "none"}, "notes_on_the_results": {"notes": ["The conductivity isn't settled, since at 600 K the calculated widths of its phonons are on average 10.6% of their frequencies, and we trust this perturbation theory only up to 8%. Without four-phonon scattering, whose calculated rates are unsure once they are so high, the mean width would be 7.0%. The fitted force constants give no imaginary phonon.", "The solution itself came to 0.44 W/(m K), as a mean over directions. That and the figures below may be far off, and count as no values. In our tests, crystals that were too anharmonic mostly came out at 0.4 to 0.9 times their measured conductivities, but CuI at 4 times. The force constants were fitted to the forces in 70 randomly displaced supercells, with Born charges found by perturbation theory in our DFT code with r²SCAN.", "By direction, the solution came to 0.41 W/(m K) along a, 0.39 along b and 0.54 along c.", "The heat capacity is 1.48 MJ/(m³ K). In displacements as large as classical thermal motion's, the cubic forces are 26% of the harmonic ones. The strongest bonds set that figure, which says little of a loosely held atom. Over all the modes, most of which carry little heat, the phonons' widths are on average 10.6% of their frequencies, and would be 7.0% without four-phonon scattering. Four-phonon collisions make 28% of the scattering of those that carry the heat.", "Half of the heat is carried by phonons below 57 cm⁻¹, and nine tenths below 239, in a spectrum that reaches 330 and whose widest gap runs from 191 to 212. Half is carried by free paths of over 0.76 nm, in modes that hold 5.1% of the heat capacity. Half is carried by phonons that are faster than 1.2 km/s, and half by those that live longer than 0.79 ps. These medians follow whichever modes still carry the heat, so more scattering can raise them.", "By frequency, in steps of 50 cm⁻¹ from zero, the shares of the heat are 46, 21, 15, 4, 5 and 7%, with 1% above 300. By branch, counted from the lowest at each wavevector, the first 6 carry 7, 15, 7, 8, 3 and 1%, and the other 72 together 58%.", "These are the 8 modes with the largest shares of the heat on this mesh of 210 wavevectors, each with its number of equivalent wavevectors, its frequency, speed and lifetime, and their joint share: branch 2 at q = (1/3, 0, 0), ×2, 8 cm⁻¹, 2.2 km/s, 42 ps, 5.4%; branch 4 at q = (0, 1/7, 0), ×2, 25 cm⁻¹, 3.5 km/s, 5.8 ps, 4.7%; branch 2 at q = (0, 0, 1/5), ×2, 22 cm⁻¹, 2.3 km/s, 6.0 ps, 2.8%; branch 2 at q = (2/3, 0, 0), ×2, 16 cm⁻¹, 2.0 km/s, 12 ps, 1.6%; branch 7 at q = (1/3, 1/7, −1/5), ×4, 47 cm⁻¹, 3.0 km/s, 1.6 ps, 1.6%; branch 2 at q = (1/3, 0, −1/5), ×2, 22 cm⁻¹, 2.2 km/s, 3.4 ps, 1.4%; branch 3 at q = (1/3, 0, 0), ×2, 14 cm⁻¹, 3.5 km/s, 3.4 ps, 1.1%; branch 1 at q = (1/3, 1/7, 0), ×4, 13 cm⁻¹, 2.0 km/s, 2.4 ps, 1.1%. The modes nearest Γ also stand for the longer waves that the mesh misses, so their shares, and those of the lowest frequencies, depend on the mesh. The four-phonon rates are sampled at random, so the lifetime and share of a mode that is scattered mostly that way can be far off.", "It would be 24% higher without four-phonon scattering, the same with one isotope of each element, and the same by relaxation times, which treat every collision as resisting the flow. Tunnelling between modes gives 64% of it, or 0.29 W/(m K), which is left out of the shares of the heat above. In grains of 100 nm, whose walls scatter every phonon, it is 0.44 W/(m K), or 100% as much. That includes 0.29 W/(m K) of tunnelling, which was calculated again with the walls' scattering added to the modes' widths. Of the heat in those grains, tunnelling aside, half is carried below 61 cm⁻¹ and nine tenths below 240, and the lowest three branches carry 27%. With tunnelling, the conductivity within such a grain is 0.39 W/(m K) along a, 0.38 along b and 0.54 along c. Tunnelling isn't calculated again for the mean values without four-phonon scattering and with one isotope of each element, but is held at 0.29 W/(m K).", "By the fitted force constants, the lowest optical mode at Γ is 23 cm⁻¹, with 77% of its kinetic energy on Br (55% on Br1 and 16% on Br2) and 22% on Nd (18% on Nd2); and the lowest mode of the waves that double the cell, at the zone-boundary point q = (1, 0, 0), is 9 cm⁻¹, moving the atoms mostly along b, with 52% of its kinetic energy on Br (30% on Br3 and 16% on Br2) and 45% on Nd (36% on Nd2). Under 40 cm⁻¹ the fit can be off by tens of cm⁻¹, and can hide a weak instability. A mode can be low because its atoms are heavy, so these shares needn't show which atom is held most loosely.", "At 600 K its phonons are strongly damped. Heat then also shifts their frequencies, which is left out, and can change the value by a third or more. The 4f levels of Nd, which scatter phonons and hold heat in a real crystal, are left out.", "In its harmonic spectrum, by frozen waves, a mode at Γ or on the zone's boundary is too soft, beside the calculation's noise, to be sure of its frequency or that it's real."]}, "run_times": {"this_property": ["Drawing of randomly displaced supercells: 3 s on 4 vCPUs (AMD EPYC).", "Our DFT code, r²SCAN+rVV10 single point, 74 runs: from 11 s (78 atoms, 2 k-points) to 69 s (130 atoms, 6 k-points) on 16 vCPUs (AMD EPYC), summing to 30 min.", "Our DFT code, r²SCAN DFPT permittivity and Born charges with their ground state (26 atoms, 20 k-points, 96-point k-mesh for the field's response in a reduced basis): 7.2 min on 16 vCPUs (AMD EPYC).", "phono3py and FourPhonon, phonon Boltzmann transport with three-phonon scattering and randomly sampled four-phonon processes, after a fit of force constants to given forces (26 atoms, 210 three-phonon q-points): 6.8 min on 16 vCPUs (Intel Xeon).", "Together these used 12 vCPU-hours."]}}